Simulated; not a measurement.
{"formula": "V5Rh6Ga", "space_group": "Immm", "property": "magnetic ground state among collinear orders", "method": {"name": "r²SCAN", "program": "dft", "known_error": "On metals of V to Ni other than oxides and halides in our tests, it told rightly whether a magnet has a net moment or is an antiferromagnet in 82 of 96, made strong magnets' net moments 14% too large on average, and gave moments to 13 of 22 that have no magnetic order. Its competing phases and elements may have used any of our builds. Put on one zero, their energies agreed within 0.13 meV per atom in nine of ten, but about one magnetic run in fifty ended in another state."}, "notes": ["The moments are spins alone, and a site's is that within a sphere whose radius is about 0.4 of its atom's shortest bond.", "A label such as V1 counts that element's sites, in the structure's order.", "Plain r²SCAN's moments in the antiferromagnetic metals that we tested were about right where the measured ones are large, but 1 to 2 μB too high where those are about 2 μB or less. Plain r²SCAN also gives moments, small or large, to many metals that have no magnetic order."], "caution": "Some of these results are doubtful; see the notes after them.", "values": {"magnetic_order": "antiferromagnetic", "kind_of_order_is_decided_in_this_method": false, "net_moment_μB_per_formula_unit": 0.0, "site_moments_μB": {"V1": [1.11, -1.11], "V2": [0.52, -0.52], "V3": [0.85, -0.85], "Rh1": [0.04, -0.04]}, "list_of_orders": [{"order": "the ground state's order (spins opposed in all of the V1–V3 pairs at 2.63 Å, none of the V3–V3 pairs at 3.41 Å, half of the V2–V3 pairs at 3.51 Å and none of the V1–V1 pairs at 4.00 Å)", "energy_meV_per_magnetic_atom": -2.8}, {"order": "spins opposed in all of the V1–V3 pairs at 2.63 Å, none of the V3–V3 pairs at 3.41 Å, all of the V2–V3 pairs at 3.51 Å and none of the V1–V1 pairs at 4.00 Å", "energy_meV_per_magnetic_atom": -2.4}, {"order": "spins opposed in all of the V1–V3 pairs at 2.63 Å, none of the V3–V3 pairs at 3.41 Å, none of the V2–V3 pairs at 3.51 Å and none of the V1–V1 pairs at 4.00 Å", "energy_meV_per_magnetic_atom": 0}]}, "structure": {"cell": {"a": 3.993, "b": 6.957, "c": 11.701}, "sites": [["V", "2a", 0, 0, 0], ["V", "4i", 0, 0, 0.3124], ["V", "4j", 0.5, 0, 0.146], ["Rh", "4h", 0, 0.2247, 0.5], ["Rh", "8l", 0, 0.2669, 0.1692], ["Ga", "2d", 0.5, 0, 0.5]], "relaxed_in": "r²SCAN", "starting_structure": "a calculated one from the Alexandria database"}, "ground_state": {"method": "r²SCAN", "program": "dft", "energy_above_hull_meV_per_atom": 0}, "notes_on_the_results": {"notes": ["By their coarse meshes of k-points, the list's energies can be several meV off.", "The magnetic order is undecided, since the lowest states are too close to rank with confidence. One of them has a net moment of 1.4 μB per formula unit, and the values are for another. Spins are opposed in all of the V1–V3 pairs at 2.63 Å and in none of the V2–V3 pairs at 2.79 Å.", "This is the lowest state found from 27 collinear starts. The list's distances and energies, per V, are from rougher runs with fewer k-points, on the structure relaxed from parallel spins. With the two compared states relaxed and with the full k-points, this state lies 1.9 meV per V below the state that parallel spins led to. Some spins of a parallel start turned over by themselves, so there is no relaxed parallel state to compare with. The list leaves out further states, from +18.8 up."]}}